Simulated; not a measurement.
{"formula": "KNb2Cl11", "space_group": "P-1", "property": "refractive index and optical absorption", "method": {"name": "r²SCAN+rVV10 by independent particles, moved to HSE06's gap, without excitons, local fields, phonons or spin–orbit coupling", "program": "dft", "known_error": "In our tests on 54 crystals with direct gaps over 1.2 eV, it missed the refractive index measured below the gap by 3% on average, while Abbe numbers were about a quarter too high, and absorption near the edge was often only half the measured."}, "notes": ["Local fields would lower the index and the absorption most for light polarised perpendicular to its layers. In our tests on four layered semiconductors, that index less the one within the layers was 0.2 to 0.6 too high, so a large birefringence may be half the real one, and a small one many times too small or of the wrong sign.", "The onsets share the error of HSE06's gap. We have no test on such crystals, and in our tests on other compounds of early transition metals HSE06 was usually wider than the measured gap, mostly an edge of absorption, by 0.4 to 1.0 eV.", "The remaining notes are on the crystal's structure and ground state.", "The gap of a halide in r²SCAN+rVV10 is typically 25 to 35% too narrow, by our tests."], "structure": {"cell": {"a": 6.678, "b": 6.829, "c": 16.9, "alpha": 79.16, "beta": 78.34, "gamma": 85.23}, "sites": [["K", "2i", 0.2436, 0.2416, 0.0099], ["Nb", "2i", 0.167, 0.6713, 0.1647], ["Nb", "2i", 0.3243, 0.8281, 0.5915], ["Cl", "2i", -0.0007, 0.8763, 0.6583], ["Cl", "2i", 0.048, 0.0363, 0.8518], ["Cl", "2i", 0.1029, 0.5149, 0.8489], ["Cl", "2i", 0.0885, 0.6376, 0.3038], ["Cl", "2i", 0.22, 0.7085, 0.4876], ["Cl", "2i", 0.2558, 0.7206, 0.0108], ["Cl", "2i", 0.314, 0.1689, 0.4994], ["Cl", "2i", 0.3809, 0.3814, 0.1676], ["Cl", "2i", 0.4151, 0.5213, 0.6552], ["Cl", "2i", 0.4499, 0.87, 0.1501], ["Cl", "2i", 0.4631, 0.9935, 0.6737]], "relaxed_in": "r²SCAN+rVV10", "starting_structure": "a calculated one from the Materials Project"}, "values": {"refractive_index_at_long_wavelengths": 2.05, "electronic_permittivity": 4.2, "refractive_index_at_589_nm": 2.17, "refractive_index_at_589_nm_by_polarisation": {"at 51° from c": 2.11, "at 43° from a": 2.18, "at 40° from c": 2.22}, "birefringence_at_long_wavelengths": 0.086, "birefringence_at_589_nm": 0.117, "abbe_number": 11, "onset_of_direct_absorption_at_1_per_μm_eV": 3.46, "onset_above_band_gap_eV": 0.29, "onset_of_direct_absorption_at_10_per_μm_eV": 3.65, "direct_absorption_at_589_nm_per_μm": 0, "efficiency_of_an_ideal_solar_cell_0.5_μm_thick_by_direct_absorption_percent": 1.5}, "ground_state": {"method": "r²SCAN+rVV10", "program": "dft", "energy_above_hull_meV_per_atom": 1, "magnetic_order": "none"}, "notes_on_the_results": {"notes": ["Every transition is moved up by 0.84 eV, which makes the least direct gap 3.18 eV, as in HSE06. That is also its band gap.", "The transition across r²SCAN+rVV10's least direct gap, at Γ, is forbidden or nearly so: its Kane energy 2|p|²/m is under 0.01 eV. The first transition at that point whose mean Kane energy is 1 eV or more lies 0.50 eV higher.", "The polarisations' onsets lie close together: their spread, from where one reaches 1 per μm to where all do, is 0.07 eV.", "Up to 10 eV, the mean ε₂, smoothed, has peaks of 8.2 at 4.1 eV, 3.4 at 7.0 eV and 3.4 at 8.3 eV.", "Sunlight (AM1.5G) offers 1.1 mA/cm² above the band gap of 3.18 eV, of which a film 500 nm thick on a mirror, with no reflection at its front, absorbs 0.6. With only the radiative loss of a perfect absorber with that gap, a film's efficiency would be 1.5%."]}, "run_times": {"this_property": ["HSE06 single point with band energies (28 atoms, 12 k-points, bands at 7 k-points): 31 s on 32 vCPUs (AMD EPYC).", "r²SCAN+rVV10 single point with independent-particle optics, 2 runs (28 atoms, 32 k-points): 49 s (1 k-point for the optics, 70 empty bands) and 13 min (153 empty bands) on 16 vCPUs (AMD EPYC).", "Together these used 4.0 vCPU-hours."]}}